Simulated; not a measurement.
{"material": "Cr(110) on SrMoO₄(001) (scheelite structure)", "family": "metal films on oxides and halides", "design": {"metal": "Cr(110)", "substrate": "SrMoO4(001)"}, "interface": "Cr(110) on SrMoO₄(001) (scheelite structure)", "metal_structure": "bcc", "model": "A clean film on a clean face, at 0 K. It is strained to a common cell with at least six of its atoms to a layer, and never to a smaller one or a multiple of that, even where the two lattices match, so it usually meets the face at many different sites. The work of adhesion is the work to part them, or twice the metal's surface energy if that is less. The contact angle follows from it by the Young–Dupré equation.", "method": "r²SCAN+rVV10 with PAW at 450 eV, in our DFT code. The learned potential PET-MAD searched for the face's reconstruction and the film's placing, and DFT relaxed the lowest that it found, with the ceramic's lower half held and the film's outer layers rigid. There is no dipole correction. Each material's crystal and surface energy, and an insulator's band edges, were calculated once beforehand, and aren't among this design's timed runs.", "check_against_measurements": {"summary": "The work of adhesion was compared with published wetting, mostly read at second hand (Harding 1970, Ogino 1973, Li 1992, Gladkikh 2015, and others). Nearly all is of liquid drops, whose works were divided by 0.78, the median ratio of the liquids' measured tensions to the calculated surface energies. On 46 pairs, changes were 0.73 J/m² off, against 0.84 for predicting none, but changes of substrate alone were no better than predicting none, and Fe, Co and Ni on silica came out about 1 J/m² too low. So the least change is supported only for a change of metal. A single contact angle, fitted to all pairs, does better, at 0.60. Pairs that reacted in the laboratory were left out, though some are allowed here, such as Ti on MgO. The angle was not scored, and the height and the barrier are unchecked. Three pairs that were found later, on Y₂O₃ and BaTiO₃, were missed by 0.4 to 0.6 J/m², and leave those figures nearly as they are. Only 16 of the listed crystals were compared, so the rest are unchecked, as are films of Sb, Bi and compounds.", "properties": {"work of adhesion": {"bar": "missed, with an error in a change of 0.73 J/m² where at most 0.45 was allowed, and 73% of signs right where 80% were needed", "least_change_taken_as_resolved": "0.8 J/m²"}}, "failed": {"a work of adhesion's change between two substrates": "an error in a change of 0.68 J/m², against a bar of 0.45 and 0.60 for predicting no change"}}, "known_limit": "The work to part is the strained film's, while the metal's surface energy is the unstrained one. The contact angle, the cap on the work of adhesion and any interface energy therefore mix the two, and may be biased where the strain changes the film's area by over 5%, as it does in this cell. The size of that bias wasn't calculated.", "warnings": ["A barrier below about 1 eV may be no barrier at all, since r²SCAN's Fermi level stops near its own conduction edge, which lies up to 0.8 eV below HSE06's.", "This method makes chromium far too magnetic, with 2.4 to 2.8 μB inside test films and a lattice constant of 2.945 Å in our DFT code, and 2.7 μB and 2.950 Å for the crystal in VASP, against a measured 0.62 μB and 2.884 Å (as quoted by Harris-Lee et al. 2021, arXiv:2103.02532). Held nonmagnetic, in cells of other strains, its surface energy was a quarter higher, and its work to part about 0.1 J/m² higher on three oxides and 1.0 higher on one nitride. So its values needn't be real chromium's.", "The pair was screened for reactions by a potential with no spin, which can miss this metal's.", "There is no Hubbard U, and no spin unless the metal is a magnet, so electrons that pass to the oxide's cations are poorly described."], "work_of_adhesion_J_per_m2": 1.5, "work_to_part_J_per_m2": 1.5, "work_to_part_before_sides_relax_J_per_m2": 2.96, "work_to_part_by_PET_MAD_J_per_m2": 1.56, "given_back_as_sides_relax_J_per_m2": {"film": 0.1, "ceramic": 1.36}, "contact_angle_degrees": 121, "metal_surface_energy_J_per_m2": 3.13, "ceramic_surface_energy_mean_of_both_faces_J_per_m2": 0.67, "first_layer_above_highest_ceramic_atom_angstrom": 1.39, "first_layer_to_nearest_ceramic_atom": {"Cr–O": {"least_angstrom": 1.92, "mean_angstrom": 2.2, "film_atoms": 18, "film_atoms_near_the_least": 15, "near_means_within_angstrom": 0.35}, "Cr–Sr": {"least_angstrom": 3.01, "mean_angstrom": 3.6, "film_atoms": 18, "film_atoms_near_the_least": 4, "near_means_within_angstrom": 0.35}, "Cr–Mo": {"least_angstrom": 2.65, "mean_angstrom": 3.31, "film_atoms": 18, "film_atoms_near_the_least": 6, "near_means_within_angstrom": 0.35}}, "in_the_top_angstrom_of_a_cell_of_the_bare_face": "2 O, 1 Sr and 1 Mo", "area_angstrom2": 116.0, "film_principal_strains": [0.0556, -0.0048], "angle_as_laid_between_film_shortest_in_plane_bond_and_face_shortest_repeat_degrees": 0.0, "k_mesh": [5, 1, 1], "electron_barrier_with_HSE06_edges_eV": 0.69, "ceramic_HSE06_gap_on_its_mesh_eV": 5.23, "barrier_range_over_the_middle_atoms_eV": 0.61, "barrier_definition": "The bulk's HSE06 conduction edge, lined up on the electrostatic potential at the slab's middle atoms, less the slab's r²SCAN+rVV10 Fermi level. The range is the span of those atoms' line-ups. That span is between single sites of a thin, relaxed slab, and isn't the mean's error. In 173 test designs the innermost atoms alone moved the mean by at most about 0.25 eV.", "bulk_HSE06_and_r2SCAN_edges_seconds_on_16_CPUs": 236, "crystals": ["SrMoO₄ is indexed in I41/a, with a = 5.385 Å, c = 11.894 Å, as DFT relaxed it. It started from the Crystallography Open Database's entry 4001303, which PET-MAD relaxed first."], "structure_relaxed_by_PET_MAD": {"cell_angstrom": [[5.385, 0.0, 0.0], [0.0, 21.539, 0.0], [0.0, 0.0, 29.454]], "elements": ["O", "O", "O", "O", "O", "O", "O", "O", "Sr", "Sr", "Sr", "Sr", "Mo", "Mo", "Mo", "Mo", "O", "O", "O", "O", "O", "O", "O", "O", "O", "O", "O", "O", "O", "O", "O", "O", "Sr", "Sr", "Sr", "Sr", "Mo", "Mo", "Mo", "Mo", "O", "O", "O", "O", "O", "O", "O", "O", "O", "O", "O", "O", "O", "O", "O", "O", "Sr", "Sr", "Sr", "Sr", "Mo", "Mo", "Mo", "Mo", "O", "O", "O", "O", "O", "O", "O", "O", "O", "O", "O", "O", "O", "O", "O", "O", "Sr", "Sr", "Sr", "Sr", "Mo", "Mo", "Mo", "Mo", "O", "O", "O", "O", "O", "O", "O", "O", "Cr", "Cr", "Cr", "Cr", "Cr", "Cr", "Cr", "Cr", "Cr", "Cr", "Cr", "Cr", "Cr", "Cr", "Cr", "Cr", "Cr", "Cr", "Cr", "Cr", "Cr", "Cr", "Cr", "Cr", "Cr", "Cr", "Cr", "Cr", "Cr", "Cr", "Cr", "Cr", "Cr", "Cr", "Cr", "Cr", "Cr", "Cr", "Cr", "Cr", "Cr", "Cr", "Cr", "Cr", "Cr", "Cr", "Cr", "Cr", "Cr", "Cr", "Cr", "Cr", "Cr", "Cr", "Cr", "Cr", "Cr", "Cr", "Cr", "Cr", "Cr", "Cr", "Cr", "Cr", "Cr", "Cr", "Cr", "Cr", "Cr", "Cr", "Cr", "Cr"], "positions_angstrom": [[0.824, 3.875, 5.501], [0.824, 9.26, 5.501], [0.824, 14.645, 5.501], [0.824, 20.029, 5.501], [4.562, 1.513, 5.5], [4.562, 6.898, 5.5], [4.562, 12.282, 5.5], [4.562, 17.667, 5.5], [2.694, 5.385, 6.461], [2.694, 10.77, 6.461], [2.694, 16.154, 6.461], [2.694, 0.0, 6.461], [0.002, 2.693, 6.497], [0.002, 8.078, 6.497], [0.002, 13.463, 6.497], [0.002, 18.847, 6.497], [4.092, 3.539, 7.417], [4.092, 8.924, 7.417], [4.092, 14.309, 7.417], [4.092, 19.693, 7.417], [1.297, 1.846, 7.415], [1.297, 7.231, 7.415], [1.297, 12.615, 7.415], [1.297, 18.0, 7.415], [4.119, 0.786, 8.418], [4.119, 6.171, 8.418], [4.119, 11.555, 8.418], [4.119, 16.94, 8.418], [1.269, 4.599, 8.419], [1.269, 9.984, 8.419], [1.269, 15.368, 8.419], [1.269, 20.753, 8.419], [2.693, 2.692, 9.389], [2.693, 8.077, 9.389], [2.693, 13.461, 9.389], [2.693, 18.846, 9.389], [0.001, 21.538, 9.388], [0.001, 5.384, 9.388], [0.001, 10.769, 9.388], [0.001, 16.154, 9.388], [4.629, 4.112, 10.367], [4.629, 9.497, 10.367], [4.629, 14.882, 10.367], [4.629, 20.266, 10.367], [0.756, 1.272, 10.367], [0.756, 6.657, 10.367], [0.756, 12.041, 10.367], [0.756, 17.426, 10.367], [3.422, 1.317, 11.482], [3.45, 6.669, 11.468], [3.49, 12.113, 11.403], [3.471, 17.474, 11.408], [1.918, 4.045, 11.432], [1.928, 9.449, 11.428], [1.942, 14.95, 11.599], [1.867, 20.271, 11.344], [-0.014, 2.674, 12.409], [0.007, 8.03, 12.399], [0.063, 13.453, 12.377], [0.019, 18.859, 12.338], [2.599, 21.54, 12.332], [2.683, 5.342, 12.36], [2.734, 10.771, 12.288], [2.833, 16.21, 12.453], [1.316, 0.706, 13.342], [1.38, 6.048, 13.336], [1.492, 11.526, 13.3], [1.79, 17.122, 13.616], [3.93, 4.569, 13.359], [4.018, 10.061, 13.281], [4.248, 15.503, 13.254], [3.834, 20.701, 13.297], [1.308, 3.31, 15.075], [1.181, 8.553, 14.949], [1.811, 14.445, 14.673], [1.357, 19.614, 14.461], [3.852, 1.812, 14.807], [3.846, 7.232, 14.73], [4.43, 13.1, 15.093], [4.218, 18.206, 14.693], [-0.211, -0.21, 15.202], [-0.015, 5.314, 15.235], [0.072, 10.788, 15.201], [0.165, 16.148, 15.23], [2.644, 2.397, 15.973], [2.722, 8.097, 15.783], [2.83, 13.546, 15.821], [2.618, 18.73, 15.326], [1.303, 1.089, 16.738], [1.624, 6.556, 16.812], [1.985, 11.971, 16.141], [2.041, 17.548, 16.796], [3.487, 4.071, 16.764], [3.472, 9.732, 16.135], [3.928, 15.207, 16.844], [3.214, 20.067, 16.721], [1.018, 2.523, 18.222], [2.863, 0.368, 17.911], [4.598, 4.899, 18.235], [0.899, 9.676, 18.312], [2.836, 7.326, 18.133], [4.641, 12.119, 18.292], [0.926, 16.887, 18.219], [2.701, 14.419, 18.117], [4.574, 19.537, 18.091], [3.673, 2.57, 18.11], [0.14, 0.199, 18.218], [1.891, 4.766, 18.023], [3.692, 9.569, 18.023], [0.141, 7.086, 18.077], [1.831, 12.151, 18.05], [3.728, 16.859, 18.076], [0.041, 14.634, 18.113], [1.928, 19.24, 18.036], [2.738, 3.757, 20.011], [4.606, 1.284, 20.002], [0.989, 6.12, 19.974], [2.778, 10.887, 19.932], [4.576, 8.454, 19.989], [0.975, 13.332, 19.997], [2.803, 18.102, 19.942], [4.543, 15.698, 19.973], [1.038, 20.485, 19.93], [1.944, 1.354, 19.98], [3.694, 20.476, 19.952], [0.098, 3.737, 20.001], [1.882, 8.515, 19.987], [3.701, 6.076, 19.997], [0.076, 10.899, 19.956], [1.842, 15.742, 19.996], [3.668, 13.275, 19.989], [0.072, 18.122, 19.956], [0.986, 2.528, 21.871], [2.781, 0.135, 21.871], [4.576, 4.921, 21.871], [0.986, 9.707, 21.871], [2.781, 7.314, 21.871], [4.576, 12.1, 21.871], [0.986, 16.887, 21.871], [2.781, 14.494, 21.871], [4.576, 19.28, 21.871], [3.678, 2.528, 21.871], [0.088, 0.135, 21.871], [1.883, 4.921, 21.871], [3.678, 9.707, 21.871], [0.088, 7.314, 21.871], [1.883, 12.1, 21.871], [3.678, 16.887, 21.871], [0.088, 14.494, 21.871], [1.883, 19.28, 21.871], [2.781, 3.724, 23.953], [4.576, 1.331, 23.953], [0.986, 6.118, 23.953], [2.781, 10.904, 23.953], [4.576, 8.511, 23.953], [0.986, 13.297, 23.953], [2.781, 18.084, 23.953], [4.576, 15.69, 23.953], [0.986, 20.477, 23.953], [1.883, 1.331, 23.954], [3.678, 20.477, 23.954], [0.088, 3.724, 23.954], [1.883, 8.511, 23.954], [3.678, 6.118, 23.954], [0.088, 10.904, 23.954], [1.883, 15.69, 23.954], [3.678, 13.297, 23.954], [0.088, 18.084, 23.954]]}, "structure_relaxed_by_DFT": {"cell_angstrom": [[5.385, 0.0, 0.0], [0.0, 21.539, 0.0], [0.0, 0.0, 29.454]], "elements": ["O", "O", "O", "O", "O", "O", "O", "O", "Sr", "Sr", "Sr", "Sr", "Mo", "Mo", "Mo", "Mo", "O", "O", "O", "O", "O", "O", "O", "O", "O", "O", "O", "O", "O", "O", "O", "O", "Sr", "Sr", "Sr", "Sr", "Mo", "Mo", "Mo", "Mo", "O", "O", "O", "O", "O", "O", "O", "O", "O", "O", "O", "O", "O", "O", "O", "O", "Sr", "Sr", "Sr", "Sr", "Mo", "Mo", "Mo", "Mo", "O", "O", "O", "O", "O", "O", "O", "O", "O", "O", "O", "O", "O", "O", "O", "O", "Sr", "Sr", "Sr", "Sr", "Mo", "Mo", "Mo", "Mo", "O", "O", "O", "O", "O", "O", "O", "O", "Cr", "Cr", "Cr", "Cr", "Cr", "Cr", "Cr", "Cr", "Cr", "Cr", "Cr", "Cr", "Cr", "Cr", "Cr", "Cr", "Cr", "Cr", "Cr", "Cr", "Cr", "Cr", "Cr", "Cr", "Cr", "Cr", "Cr", "Cr", "Cr", "Cr", "Cr", "Cr", "Cr", "Cr", "Cr", "Cr", "Cr", "Cr", "Cr", "Cr", "Cr", "Cr", "Cr", "Cr", "Cr", "Cr", "Cr", "Cr", "Cr", "Cr", "Cr", "Cr", "Cr", "Cr", "Cr", "Cr", "Cr", "Cr", "Cr", "Cr", "Cr", "Cr", "Cr", "Cr", "Cr", "Cr", "Cr", "Cr", "Cr", "Cr", "Cr", "Cr"], "positions_angstrom": [[0.824, 3.875, 5.501], [0.824, 9.26, 5.501], [0.824, 14.645, 5.501], [0.824, 20.029, 5.501], [4.562, 1.513, 5.5], [4.562, 6.898, 5.5], [4.562, 12.282, 5.5], [4.562, 17.667, 5.5], [2.694, 5.385, 6.461], [2.694, 10.77, 6.461], [2.694, 16.154, 6.461], [2.694, 0.0, 6.461], [0.002, 2.693, 6.497], [0.002, 8.078, 6.497], [0.002, 13.463, 6.497], [0.002, 18.847, 6.497], [4.092, 3.539, 7.417], [4.092, 8.924, 7.417], [4.092, 14.309, 7.417], [4.092, 19.693, 7.417], [1.297, 1.846, 7.415], [1.297, 7.231, 7.415], [1.297, 12.615, 7.415], [1.297, 18.0, 7.415], [4.119, 0.786, 8.418], [4.119, 6.171, 8.418], [4.119, 11.555, 8.418], [4.119, 16.94, 8.418], [1.269, 4.599, 8.419], [1.269, 9.984, 8.419], [1.269, 15.368, 8.419], [1.269, 20.753, 8.419], [2.693, 2.692, 9.389], [2.693, 8.077, 9.389], [2.693, 13.461, 9.389], [2.693, 18.846, 9.389], [0.001, 21.538, 9.388], [0.001, 5.384, 9.388], [0.001, 10.769, 9.388], [0.001, 16.154, 9.388], [4.629, 4.112, 10.367], [4.629, 9.497, 10.367], [4.629, 14.882, 10.367], [4.629, 20.266, 10.367], [0.756, 1.272, 10.367], [0.756, 6.657, 10.367], [0.756, 12.041, 10.367], [0.756, 17.426, 10.367], [3.421, 1.304, 11.452], [3.435, 6.659, 11.41], [3.51, 12.078, 11.314], [3.484, 17.442, 11.351], [1.904, 4.071, 11.371], [1.91, 9.455, 11.346], [1.944, 14.946, 11.504], [1.865, 20.291, 11.293], [-0.006, 2.677, 12.498], [-0.003, 8.009, 12.433], [0.082, 13.448, 12.413], [0.032, 18.846, 12.327], [2.602, 21.533, 12.317], [2.668, 5.346, 12.334], [2.743, 10.755, 12.22], [2.825, 16.187, 12.402], [1.341, 0.697, 13.345], [1.366, 6.042, 13.309], [1.521, 11.521, 13.235], [1.765, 17.129, 13.531], [3.922, 4.567, 13.303], [4.01, 10.021, 13.205], [4.219, 15.473, 13.222], [3.841, 20.68, 13.256], [1.306, 3.329, 14.713], [1.234, 8.615, 14.68], [1.723, 14.409, 14.46], [1.334, 19.612, 14.369], [3.909, 1.886, 14.692], [3.865, 7.192, 14.54], [4.304, 12.899, 14.671], [4.206, 18.115, 14.437], [-0.24, -0.211, 15.181], [-0.05, 5.281, 15.214], [0.081, 10.754, 15.122], [0.161, 16.156, 15.202], [2.546, 2.42, 15.736], [2.704, 8.069, 15.563], [2.842, 13.505, 15.532], [2.631, 18.64, 15.122], [1.314, 1.103, 16.641], [1.703, 6.656, 16.643], [1.898, 12.023, 16.001], [1.994, 17.538, 16.593], [3.497, 4.031, 16.659], [3.563, 9.618, 15.986], [3.847, 14.892, 16.556], [3.188, 19.904, 16.537], [0.995, 2.526, 18.14], [2.779, 0.279, 17.926], [4.641, 4.915, 18.158], [0.974, 9.684, 18.185], [2.829, 7.287, 18.143], [4.565, 12.08, 18.174], [0.911, 16.894, 18.123], [2.717, 14.468, 18.107], [4.552, 19.452, 17.991], [3.669, 2.628, 18.126], [0.094, 0.216, 18.141], [1.998, 4.815, 17.863], [3.619, 9.61, 17.906], [0.162, 7.2, 17.984], [1.907, 12.144, 17.916], [3.645, 16.952, 18.044], [0.005, 14.565, 18.009], [1.85, 19.287, 17.99], [2.767, 3.743, 20.152], [4.572, 1.351, 20.141], [1.007, 6.12, 20.132], [2.771, 10.905, 20.117], [4.566, 8.498, 20.122], [0.979, 13.317, 20.12], [2.772, 18.12, 20.113], [4.545, 15.714, 20.127], [1.0, 20.496, 20.095], [1.918, 1.353, 20.149], [3.674, 20.51, 20.106], [0.108, 3.745, 20.149], [1.906, 8.503, 20.14], [3.699, 6.12, 20.129], [0.081, 10.905, 20.127], [1.849, 15.704, 20.119], [3.641, 13.31, 20.135], [0.071, 18.124, 20.102], [0.984, 2.542, 22.195], [2.779, 0.149, 22.195], [4.574, 4.936, 22.195], [0.984, 9.722, 22.195], [2.779, 7.329, 22.195], [4.574, 12.115, 22.195], [0.984, 16.902, 22.195], [2.779, 14.508, 22.195], [4.574, 19.295, 22.195], [3.676, 2.542, 22.195], [0.087, 0.149, 22.195], [1.882, 4.936, 22.195], [3.676, 9.722, 22.195], [0.087, 7.329, 22.195], [1.882, 12.115, 22.195], [3.676, 16.902, 22.195], [0.087, 14.508, 22.195], [1.882, 19.295, 22.195], [2.779, 3.739, 24.278], [4.574, 1.346, 24.278], [0.984, 6.132, 24.278], [2.779, 10.918, 24.278], [4.574, 8.525, 24.278], [0.984, 13.312, 24.278], [2.779, 18.098, 24.278], [4.574, 15.705, 24.278], [0.984, 20.491, 24.278], [1.882, 1.346, 24.278], [3.676, 20.491, 24.278], [0.087, 3.739, 24.278], [1.882, 8.525, 24.278], [3.676, 6.132, 24.278], [0.087, 10.918, 24.278], [1.882, 15.705, 24.278], [3.676, 13.312, 24.278], [0.087, 18.098, 24.278]]}, "notes_on_the_results": {"warnings": ["The ceramic's top, from which the height is taken, is at its highest O, and 0.40 Å above the bare face's. Of the atoms in its outer 1 Å, 6 of 8 O have risen by 0.28 to 0.40 Å, 3 of 3 Mo have risen by 0.28 to 0.48 Å, 2 of 8 O have sunk by 0.25 to 0.27 Å and 2 of 4 Sr have sunk by 0.12 to 0.18 Å. The rest have kept their heights within 0.1 Å.", "The ceramic itself would cleave for less than the work of adhesion, at 1.33 J/m²."]}, "run_times": ["search of a film's placings with PET-MAD (168 atoms): 262 s on 16 vCPUs (AMD EPYC).", "r²SCAN+rVV10 relaxation of a slab in our DFT code (168 atoms): 2,064 s on 60 vCPUs (Intel Xeon).", "r²SCAN+rVV10 relaxation of a slab in our DFT code, 6 runs (72 to 96 atoms): 42 to 806 s each on 16 vCPUs (AMD EPYC).", "r²SCAN+rVV10 levels of a slab in our DFT code (168 atoms): 103 s on 60 vCPUs (Intel Xeon)."]}